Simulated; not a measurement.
{"formula": "Ta2NbRh3", "space_group": "P4/mmm", "property": "electric field gradients and quadrupole couplings", "method": {"name": "r²SCAN", "program": "dft", "known_error": "In our tests on 74 crystals, 83 quadrupole couplings of various elements lay typically 10% from the measured ones, and within 25% four times in five, though small ones can be far off."}, "notes": ["The gradients are for atoms at rest. Vzz is the tensor's principal value of largest size. A coupling is the size of eQVzz/h, for the isotope's tabulated quadrupole moment Q (Stone, IAEA, INDC(NDS)-0833, 2021). A site's number counts its element's sites in the structure's order.", "Spin–orbit coupling is left out, which can move the gradients at and beside Ta. In our tests it moved some heavy elements' by next to nothing, and Bi's in Bi₂Se₃ by over half."], "caution": "Some of these results are doubtful; see the notes after them.", "structure": {"cell": {"a": 2.855, "c": 11.495}, "sites": [["Ta", "2g", 0, 0, 0.3333], ["Nb", "1a", 0, 0, 0], ["Rh", "1d", 0.5, 0.5, 0.5], ["Rh", "2h", 0.5, 0.5, 0.1691]], "relaxed_in": "r²SCAN", "starting_structure": "a calculated one from the Alexandria database"}, "values": {"sites": {"Ta": {"Vzz_1e21_V_per_m2": -0.34, "asymmetry": 0.0, "isotope": "181Ta", "quadrupole_coupling_size_MHz": 25.8, "highest_NQR_line_MHz": 5.53}, "Nb": {"Vzz_1e21_V_per_m2": -1.53, "asymmetry": 0.0, "Vzz_axis": "along c", "isotope": "93Nb", "quadrupole_coupling_size_MHz": 11.8, "highest_NQR_line_MHz": 1.97}, "Rh1": {"Vzz_1e21_V_per_m2": 1.92, "asymmetry": 0.0}, "Rh2": {"Vzz_1e21_V_per_m2": 2.55, "asymmetry": 0.0}}}, "ground_state": {"method": "r²SCAN", "program": "dft", "energy_above_hull_meV_per_atom": 28, "magnetic_order": "none"}, "notes_on_the_results": {"notes": ["By Löwdin's projections, Nb's d orbitals hold 4.24 electrons, and dxy + dx²−y² − (dxz + dyz)/2 − dz² is +0.17, with z along the axis of Vzz. These counts move charge from anions to cations, so they compare only between sites with like neighbours, and to about 0.03 electron. A positive imbalance makes Vzz more positive, but uneven p orbitals, which aren't counted, often outweigh it.", "At Ta, Rh1 and Rh2, a coarser mesh of k-points may change the gradient by up to a quarter, or by 0.04 × 10²¹ V/m² where it is small."]}, "run_times": {"this_property": ["r²SCAN single point with electric field gradients (6 atoms, 4,000 k-points): 10 s on 16 vCPUs (AMD EPYC).", "r²SCAN single point with electric field gradients (6 atoms, 1,936 k-points): 18 s on 4 vCPUs (AMD EPYC).", "r²SCAN single point (6 atoms, 864 k-points): 13 s on 4 vCPUs (AMD EPYC).", "Together these used 4.7 vCPU-minutes."]}}